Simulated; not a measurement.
{"formula": "Cu3PSe4", "space_group": "I-42m", "property": "a calculation that gave no result", "of": {"calculation": "band gap's change with temperature"}, "method": {"name": "the non-adiabatic theory of Allen, Heine and Cardona, with r²SCAN's electrons and harmonic phonons from displaced atoms in a supercell", "program": "dft"}, "notes": ["The remaining notes are on the crystal's structure and ground state.", "r²SCAN puts Cu's and Ag's filled d levels too high, so such a compound's gap is typically 0.6 to 1.1 eV too narrow, and can close."], "structure": {"cell": {"a": 5.497, "c": 10.826}, "sites": [["Cu", "2a", 0, 0, 0], ["Cu", "4d", 0, 0.5, 0.25], ["P", "2b", 0, 0, 0.5], ["Se", "8i", 0.239, 0.239, 0.3767]], "relaxed_in": "r²SCAN", "starting_structure": "a calculated one from the Open Quantum Materials Database"}, "ground_state": {"method": "r²SCAN", "program": "dft", "energy_above_hull_meV_per_atom": 0, "magnetic_order": "none"}, "notes_on_the_results": {"notes": ["The long polar waves need the crystal's Born charges, which couldn't be had. In r²SCAN the least direct gap is under our limit of 0.3 eV, below which the response to a field may not be converged."]}, "run_times": {"this_calculation": ["r²SCAN single point, 8 runs (8 atoms, 245 k-points): 11 to 13 s each on 4 vCPUs (AMD EPYC), summing to 97 s.", "r²SCAN DFPT permittivity and Born charges with their ground state (8 atoms, 245 k-points, further k-points of its own for the field's response): 52 s on 16 vCPUs (AMD EPYC).", "The learned potential PET-OMAD, relaxation, and quasi-harmonic phonons in supercells (8-atom unit cell): 2.1 min on 4 vCPUs (AMD EPYC).", "r²SCAN single point with band energies, 7 runs (8 atoms, 147 k-points, bands at 90 k-points): 23 to 24 s each on 4 vCPUs (AMD EPYC), summing to 2.7 min.", "The learned potential PET-MAD, relaxation, and quasi-harmonic phonons in supercells (8-atom unit cell): 2.8 min on 4 vCPUs (AMD EPYC).", "Together these used 51 vCPU-minutes."]}}